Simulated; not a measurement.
{"material": "Nb(110) on Nb₂O₅(100) (B-type pentoxide structure)", "family": "metal films on ceramics with which they would react", "design": {"metal": "Nb(110)", "substrate": "Nb2O5(100)"}, "interface": "Nb(110) on Nb₂O₅(100) (B-type pentoxide structure)", "metal_structure": "bcc", "model": "A clean film on a clean face, at 0 K. It is strained to a common cell with at least six of its atoms to a layer, and never to a smaller one or a multiple of that, even where the two lattices match, so it usually meets the face at many different sites. The work of adhesion is the work to part them, or twice the metal's surface energy if that is less. The contact angle follows from it by the Young–Dupré equation.", "method": "r²SCAN+rVV10 with PAW at 450 eV, in the DFT code. The learned potential PET-MAD searched for the face's reconstruction and the film's placing, and DFT relaxed the lowest that it found, with the ceramic's lower half held and the film's outer layers rigid. There is no dipole correction. Each material's crystal and surface energy, and an insulator's band edges, were calculated once beforehand, and aren't among this design's timed runs.", "check_against_measurements": {"summary": "This method failed its check. On 45 pairs that would react, changes in the work of adhesion were 1.3 J/m² from those of liquid drops, mostly read at second hand, where 0.45 was allowed and predicting none gives 0.94. Under half of the large changes had the right sign. The drops' works were divided by 0.78, for temperature. A real drop lies on the products of its reaction, while this film lies on the unreacted crystal. The angle was not scored, and the height and any barrier are unchecked.", "properties": {}}, "known_limit": "The work to part is the strained film's, while the metal's surface energy is the unstrained one. The contact angle, the cap on the work of adhesion and any interface energy therefore mix the two, and may be biased where the strain changes the film's area by over 5%, as it does in this cell. The size of that bias wasn't calculated.", "warnings": ["A barrier below about 1 eV may be no barrier at all, since r²SCAN's Fermi level stops near its own conduction edge, which lies up to 0.8 eV below HSE06's.", "There is no Hubbard U, and no spin unless the metal is a magnet, so electrons that pass to the oxide's cations are poorly described."], "work_of_adhesion_J_per_m2": 3.45, "work_to_part_J_per_m2": 3.45, "work_to_part_before_sides_relax_J_per_m2": 7.06, "work_to_part_by_PET_MAD_J_per_m2": 3.02, "given_back_as_sides_relax_J_per_m2": {"film": 0.24, "ceramic": 3.37}, "contact_angle_degrees": 67, "metal_surface_energy_J_per_m2": 2.48, "ceramic_surface_energy_mean_of_both_faces_J_per_m2": 1.17, "first_layer_above_highest_ceramic_atom_angstrom": 1.14, "first_layer_to_nearest_ceramic_atom": {"Nb–O": {"least_angstrom": 2.01, "mean_angstrom": 2.12, "film_atoms": 10, "film_atoms_near_the_least": 10, "near_means_within_angstrom": 0.35}, "Nb–Nb": {"least_angstrom": 2.79, "mean_angstrom": 3.0, "film_atoms": 10, "film_atoms_near_the_least": 8, "near_means_within_angstrom": 0.35}}, "in_the_top_angstrom_of_a_cell_of_the_bare_face": "4 O and 2 Nb", "area_angstrom2": 81.0, "film_principal_strains": [0.0311, 0.0234], "angle_as_laid_between_film_shortest_in_plane_bond_and_face_shortest_repeat_degrees": 0.0, "k_mesh": [4, 3, 1], "electron_barrier_with_HSE06_edges_eV": 0.18, "ceramic_HSE06_gap_on_its_mesh_eV": 4.18, "barrier_range_over_the_middle_atoms_eV": 1.37, "barrier_definition": "The bulk's HSE06 conduction edge, lined up on the electrostatic potential at the slab's middle atoms, less the slab's r²SCAN+rVV10 Fermi level. The range is the span of those atoms' line-ups. That span is between single sites of a thin, relaxed slab, and isn't the mean's error. In 173 test designs the innermost atoms alone moved the mean by at most about 0.25 eV.", "bulk_HSE06_and_r2SCAN_edges_seconds_on_16_CPUs": 34, "crystals": ["Nb₂O₅ is indexed in C2/c, with a = 12.775 Å, b = 4.868 Å, c = 5.549 Å, β = 105.1°, as DFT relaxed it. It started from the Crystallography Open Database's entry 1528678, which PET-MAD relaxed first."], "structure_relaxed_by_PET_MAD": {"cell_angstrom": [[4.868, 5.549, 0.0], [-9.736, 5.549, 0.0], [0.0, 0.0, 30.235]], "elements": ["O", "O", "O", "O", "O", "O", "Nb", "Nb", "Nb", "Nb", "Nb", "Nb", "O", "O", "O", "O", "O", "O", "O", "O", "O", "O", "O", "O", "O", "O", "O", "O", "O", "O", "Nb", "Nb", "Nb", "Nb", "Nb", "Nb", "O", "O", "O", "O", "O", "O", "O", "O", "O", "O", "O", "O", "Nb", "Nb", "Nb", "Nb", "Nb", "Nb", "O", "O", "O", "O", "O", "O", "O", "O", "O", "O", "O", "O", "O", "O", "O", "O", "O", "O", "Nb", "Nb", "Nb", "Nb", "Nb", "Nb", "O", "O", "O", "O", "O", "O", "Nb", "Nb", "Nb", "Nb", "Nb", "Nb", "Nb", "Nb", "Nb", "Nb", "Nb", "Nb", "Nb", "Nb", "Nb", "Nb", "Nb", "Nb", "Nb", "Nb", "Nb", "Nb", "Nb", "Nb", "Nb", "Nb", "Nb", "Nb", "Nb", "Nb", "Nb", "Nb", "Nb", "Nb", "Nb", "Nb", "Nb", "Nb", "Nb", "Nb"], "positions_angstrom": [[-5.029, 3.456, 5.5], [-5.029, 9.005, 5.5], [-0.161, 3.456, 5.5], [-4.705, 6.231, 5.501], [0.163, 0.683, 5.501], [0.163, 6.231, 5.501], [-3.788, 10.16, 6.29], [1.08, 4.612, 6.29], [-3.788, 4.612, 6.29], [-1.082, 7.386, 6.291], [-5.95, 7.386, 6.291], [-1.082, 1.837, 6.291], [-2.546, 8.746, 6.31], [2.322, 3.198, 6.31], [-2.546, 3.198, 6.31], [-2.32, 5.971, 6.31], [-7.188, 5.971, 6.31], [2.548, 5.971, 6.31], [-0.503, 7.501, 8.089], [-5.371, 7.501, 8.089], [-0.503, 1.952, 8.089], [-4.365, 10.275, 8.088], [0.503, 4.726, 8.088], [-4.365, 4.726, 8.088], [-2.711, 6.636, 9.42], [-7.579, 6.636, 9.42], [2.157, 6.636, 9.42], [-2.157, 9.411, 9.42], [2.711, 3.862, 9.42], [-2.157, 3.862, 9.42], [-1.182, 7.946, 9.815], [-6.05, 7.946, 9.815], [-1.182, 2.398, 9.815], [-8.554, 5.172, 9.814], [1.182, 5.172, 9.814], [-3.686, 5.172, 9.814], [-0.35, 6.066, 10.628], [-5.218, 6.066, 10.628], [-0.35, 0.518, 10.628], [-4.518, 8.84, 10.628], [0.35, 3.292, 10.628], [-4.518, 3.292, 10.628], [-2.177, 7.704, 11.72], [-7.072, 7.686, 11.704], [-2.194, 2.135, 11.742], [-7.53, 4.936, 11.713], [2.188, 4.894, 11.723], [-2.7, 4.92, 11.728], [-1.263, 5.966, 12.488], [-6.056, 5.981, 12.498], [3.624, 5.936, 12.473], [-3.574, 8.797, 12.48], [1.206, 3.14, 12.477], [-3.655, 3.174, 12.509], [-4.782, 4.796, 13.319], [-4.752, 10.397, 13.286], [0.062, 4.767, 13.221], [-4.938, 7.616, 13.187], [-0.1, 1.996, 13.317], [-0.105, 7.577, 13.277], [-2.584, 8.988, 14.161], [2.309, 3.409, 14.1], [-2.604, 3.396, 14.158], [-2.302, 6.179, 14.145], [-7.179, 6.257, 14.094], [2.567, 6.118, 14.135], [-4.866, 11.872, 16.0], [-0.032, 6.265, 15.561], [-4.765, 6.415, 15.547], [-0.025, 9.09, 15.908], [-4.887, 9.244, 15.668], [-0.038, 3.428, 15.656], [-3.54, 10.607, 15.174], [1.169, 4.849, 15.122], [-3.559, 4.935, 15.268], [-1.33, 7.693, 15.274], [-6.02, 7.799, 15.096], [-1.351, 2.073, 15.19], [-2.792, 8.035, 16.664], [-7.276, 7.608, 16.624], [-2.846, 1.968, 16.562], [-6.901, 5.104, 16.548], [2.427, 5.014, 16.646], [-2.08, 4.6, 16.646], [0.595, 6.281, 17.615], [1.401, 9.055, 17.82], [-1.402, 9.131, 17.822], [-4.351, 8.942, 17.714], [2.438, 11.868, 17.763], [-0.606, 11.912, 17.581], [-3.487, 11.739, 17.742], [-6.247, 11.989, 17.75], [-2.442, 14.634, 18.028], [4.348, 9.252, 17.725], [1.414, 4.964, 20.169], [2.44, 7.748, 20.145], [-0.482, 7.672, 20.085], [-3.413, 7.696, 20.154], [3.396, 10.478, 20.158], [0.466, 10.51, 20.082], [-2.458, 10.427, 20.146], [-5.357, 10.466, 20.103], [-1.423, 13.203, 20.164], [-4.392, 13.256, 20.105], [0.479, 6.312, 22.405], [1.453, 9.086, 22.405], [-1.468, 9.086, 22.405], [-4.389, 9.086, 22.405], [2.427, 11.861, 22.405], [-0.494, 11.861, 22.405], [-3.415, 11.861, 22.405], [-6.336, 11.861, 22.405], [-2.442, 14.635, 22.405], [4.374, 9.086, 22.405], [1.453, 4.925, 24.735], [2.427, 7.699, 24.735], [-0.494, 7.699, 24.735], [-3.415, 7.699, 24.735], [3.4, 10.474, 24.735], [0.479, 10.474, 24.735], [-2.441, 10.474, 24.735], [-5.362, 10.474, 24.735], [-1.468, 13.248, 24.735], [-4.389, 13.248, 24.735]]}, "structure_relaxed_by_DFT": {"cell_angstrom": [[4.868, 5.549, 0.0], [-9.736, 5.549, 0.0], [0.0, 0.0, 30.235]], "elements": ["O", "O", "O", "O", "O", "O", "Nb", "Nb", "Nb", "Nb", "Nb", "Nb", "O", "O", "O", "O", "O", "O", "O", "O", "O", "O", "O", "O", "O", "O", "O", "O", "O", "O", "Nb", "Nb", "Nb", "Nb", "Nb", "Nb", "O", "O", "O", "O", "O", "O", "O", "O", "O", "O", "O", "O", "Nb", "Nb", "Nb", "Nb", "Nb", "Nb", "O", "O", "O", "O", "O", "O", "O", "O", "O", "O", "O", "O", "O", "O", "O", "O", "O", "O", "Nb", "Nb", "Nb", "Nb", "Nb", "Nb", "O", "O", "O", "O", "O", "O", "Nb", "Nb", "Nb", "Nb", "Nb", "Nb", "Nb", "Nb", "Nb", "Nb", "Nb", "Nb", "Nb", "Nb", "Nb", "Nb", "Nb", "Nb", "Nb", "Nb", "Nb", "Nb", "Nb", "Nb", "Nb", "Nb", "Nb", "Nb", "Nb", "Nb", "Nb", "Nb", "Nb", "Nb", "Nb", "Nb", "Nb", "Nb", "Nb", "Nb"], "positions_angstrom": [[-5.029, 3.456, 5.5], [-5.029, 9.005, 5.5], [-0.161, 3.456, 5.5], [-4.705, 6.231, 5.501], [0.163, 0.683, 5.501], [0.163, 6.231, 5.501], [-3.788, 10.16, 6.29], [1.08, 4.612, 6.29], [-3.788, 4.612, 6.29], [-1.082, 7.386, 6.291], [-5.95, 7.386, 6.291], [-1.082, 1.837, 6.291], [-2.546, 8.746, 6.31], [2.322, 3.198, 6.31], [-2.546, 3.198, 6.31], [-2.32, 5.971, 6.31], [-7.188, 5.971, 6.31], [2.548, 5.971, 6.31], [-0.503, 7.501, 8.089], [-5.371, 7.501, 8.089], [-0.503, 1.952, 8.089], [-4.365, 10.275, 8.088], [0.503, 4.726, 8.088], [-4.365, 4.726, 8.088], [-2.711, 6.636, 9.42], [-7.579, 6.636, 9.42], [2.157, 6.636, 9.42], [-2.157, 9.411, 9.42], [2.711, 3.862, 9.42], [-2.157, 3.862, 9.42], [-1.182, 7.946, 9.815], [-6.05, 7.946, 9.815], [-1.182, 2.398, 9.815], [-8.554, 5.172, 9.814], [1.182, 5.172, 9.814], [-3.686, 5.172, 9.814], [-0.35, 6.066, 10.628], [-5.218, 6.066, 10.628], [-0.35, 0.518, 10.628], [-4.518, 8.84, 10.628], [0.35, 3.292, 10.628], [-4.518, 3.292, 10.628], [-2.141, 7.722, 11.695], [-7.073, 7.71, 11.695], [-2.183, 2.164, 11.708], [-7.601, 4.981, 11.68], [2.169, 4.92, 11.69], [-2.692, 4.942, 11.703], [-1.255, 6.008, 12.521], [-6.053, 6.05, 12.594], [3.61, 5.948, 12.485], [-3.501, 8.879, 12.456], [1.193, 3.159, 12.466], [-3.629, 3.223, 12.506], [-4.784, 4.785, 13.288], [-4.831, 10.366, 13.272], [0.062, 4.776, 13.192], [-4.84, 7.652, 13.068], [-0.102, 2.001, 13.26], [-0.067, 7.576, 13.228], [-2.511, 8.985, 14.136], [2.318, 3.462, 14.058], [-2.603, 3.422, 14.157], [-2.312, 6.185, 14.141], [-7.353, 6.195, 14.116], [2.564, 6.184, 14.122], [-4.83, 11.893, 15.924], [-0.03, 6.279, 15.576], [-4.796, 6.396, 15.541], [0.008, 9.098, 15.877], [-4.924, 9.117, 15.668], [-0.015, 3.45, 15.587], [-3.618, 10.478, 15.219], [1.185, 4.894, 15.125], [-3.54, 4.946, 15.291], [-1.294, 7.734, 15.25], [-6.069, 7.662, 14.801], [-1.336, 2.124, 15.208], [-2.77, 8.006, 16.608], [-7.125, 7.565, 16.561], [-2.848, 1.966, 16.565], [-6.9, 5.078, 16.517], [2.566, 5.04, 16.518], [-2.021, 4.626, 16.577], [0.584, 6.353, 17.684], [1.441, 9.132, 17.795], [-1.367, 9.097, 17.779], [-4.324, 8.931, 17.743], [2.48, 11.858, 17.821], [-0.564, 11.888, 17.621], [-3.422, 11.759, 17.704], [-6.212, 11.992, 17.711], [-2.397, 14.653, 17.872], [4.438, 9.263, 17.698], [1.485, 4.981, 20.069], [2.499, 7.771, 20.073], [-0.435, 7.706, 20.061], [-3.393, 7.698, 20.102], [3.454, 10.513, 20.097], [0.492, 10.509, 20.066], [-2.427, 10.453, 20.076], [-5.306, 10.495, 20.032], [-1.411, 13.241, 20.076], [-4.349, 13.288, 20.033], [0.521, 6.34, 22.302], [1.494, 9.114, 22.302], [-1.427, 9.114, 22.302], [-4.348, 9.114, 22.302], [2.468, 11.888, 22.302], [-0.453, 11.888, 22.302], [-3.374, 11.888, 22.302], [-6.295, 11.888, 22.302], [-2.4, 14.663, 22.302], [4.415, 9.114, 22.302], [1.494, 4.953, 24.633], [2.468, 7.727, 24.633], [-0.453, 7.727, 24.633], [-3.374, 7.727, 24.633], [3.442, 10.501, 24.633], [0.521, 10.501, 24.633], [-2.4, 10.501, 24.633], [-5.321, 10.501, 24.633], [-1.427, 13.276, 24.633], [-4.348, 13.276, 24.633]]}, "notes_on_the_results": {"warnings": ["Relaxed from where they part, the two sides would give 3.68 J/m². The work to part is less, since a side lies lower when it's relaxed as it was first made.", "The ceramic itself would cleave for less than the work of adhesion, at 2.34 J/m².", "By PET-MAD's energies of known phases, these two would react, by 0.20 eV an atom. This is their contact before any new phase has grown."]}, "run_times": ["search of a film's placings with PET-MAD (124 atoms): 90 s on 16 vCPUs (Intel Xeon).", "r²SCAN+rVV10 relaxation of a slab, 5 runs (40 to 124 atoms): 59 to 1,288 s each on 16 vCPUs (AMD EPYC, Intel Xeon).", "r²SCAN+rVV10 levels of a slab (124 atoms): 113 s on 16 vCPUs (Intel Xeon)."]}